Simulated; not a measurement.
{"formula": "La3Au3Bi4", "space_group": "I-43d", "property": "point defect", "of": {"defect": "Mg on La's site"}, "method": {"name": "r²SCAN+rVV10 supercell at one k-point, searched from several starting structures in PBEsol, corrected for its size, and set against HSE06's band edges", "program": "VASP 6.6.1, with our DFT code for the band edges and the permittivity, and pydefect 0.10.1 for the correction", "known_error": "Twenty-four acceptors' levels were 0.26 eV from measured ones on average, and mostly too deep; formation energies were 0.5 eV off for Schottky and Frenkel pairs, nearly all in halides, and a like calculation of neutral oxygen vacancies was 0.8 eV off."}, "notes": ["Charges from +1 to −1 were calculated, in a supercell of 60 atoms whose images lie 10.3 Å apart. There, at one mean-value k-point, away from Γ, VASP relaxed eight defect structures with PBEsol, and then, with r²SCAN+rVV10, the best at each charge that the defect held. A relaxation stops, often at its first step in the second functional, once it is predicted to gain under 4 meV more in the first or 8 meV in the second, and that gain is counted. One that runs out of steps may have up to 50 meV left. The size correction (after Kumagai and Oba) uses a static permittivity of 34.", "Only the nearest neighbours are listed, so longer bonds may be left out.", "The remaining notes are on the crystal's structure and ground state.", "The ground state's band edges weren't searched for again with spin–orbit coupling, so its gap with that may be too wide. The ground state's two gaps alone don't show whether spin–orbit coupling has inverted the bands.", "Without spin–orbit coupling, the gap in r²SCAN+rVV10 of a compound of Pb, Bi or Po can be far wider than the real one, as it is in PbTe and Bi₂Te₃.", "With spin–orbit coupling a gap in r²SCAN+rVV10 is usually too narrow, unless the bands are inverted, so it needn't be nearer the real one than the gap without."], "caution": "Some of these results are doubtful; see the notes after them.", "values": {"host_band_gap_eV": 0.77, "stable_charges": [0, -1], "transition_levels": [{"charges": "0/-1", "above_valence_band_eV": 0.01, "below_conduction_band_eV": 0.76, "kind": "shallow acceptor"}], "formation_energy_with_fermi_level_at_valence_band_top_eV": {"0": 1.43, "-1": 1.44}, "formation_energy_with_fermi_level_in_mid_gap_eV": 1.05, "growth_for_these_energies": {"favours_the_defect": "most", "chemical_potentials_from_elements_at_0_K_eV": {"Mg": -0.68, "La": -2.66}, "in_equilibrium_with": ["elemental Bi", "solid MgAu from the Materials Project"]}}, "structure": {"cell": {"a": 10.334}, "sites": [["La", "12a", 0.375, 0, 0.25], ["Au", "12b", 0.875, 0, 0.25], ["Bi", "16c", 0.0874, 0.0874, 0.0874]], "relaxed_in": "r²SCAN+rVV10", "starting_structure": "a calculated one from the Materials Project"}, "ground_state": {"method": "r²SCAN+rVV10", "program": "our DFT code", "energy_above_hull_meV_per_atom": 0, "magnetic_order": "none"}, "notes_on_the_results": {"notes": ["Aligned by the mean electrostatic potential, HSE06's valence-band top lies 0.11 eV below r²SCAN+rVV10's, and its conduction-band bottom 0.09 eV above r²SCAN+rVV10's, whose gap is 0.58 eV with the supercell's settings. These values leave out spin–orbit coupling, which narrows the ground state's gap by 0.20 eV. Unless it is said below, a deep level stays put while those edges move, so its depth changes by that edge's shift.", "The level (0/−1) is shallow: no deeper state of its hole was found by a search that began in PBEsol, and a hydrogen-like model with a calculated band mass of 0.9 free-electron masses binds it by roughly 0.011 eV.", "At a charge of −1, it has 4 Au at 2.93 to 2.98 Å and 8 Bi at 3.49 to 3.65 Å, where La had 4 Au at 3.16 Å and 8 Bi at 3.53 to 3.62 Å.", "Much of the conduction-band bottom lies on La, whose 4f levels r²SCAN+rVV10 misplaces, so the defect's levels are less sure than usual."]}, "run_times": {"this_property": ["Our DFT code, r²SCAN single point, 2 runs (20 atoms): 20 s (3×3×3 k-mesh) and 44 s (5×5×5 k-mesh) on 4 vCPUs (AMD EPYC).", "Our DFT code, r²SCAN single point with band energies, 2 runs (20 atoms, 4×4×4 k-mesh): 18 s (bands at 20 k-points) and 32 s (bands at 28 k-points) on 16 vCPUs (AMD EPYC).", "Our DFT code, r²SCAN single point with band energies (20 atoms, 4×4×4 k-mesh, bands at 12 k-points): 56 s on 4 vCPUs (AMD EPYC).", "Our DFT code, HSE06 single point with band energies (20 atoms, 3×3×3 k-mesh, bands at 3 k-points): 4.8 min on 16 vCPUs (AMD EPYC).", "Our DFT code, r²SCAN single point with band energies (20 atoms, 32 k-points, bands at 4 k-points): 32 s on 4 vCPUs (AMD EPYC).", "Our DFT code, r²SCAN DFPT Γ-point phonons, permittivity and Born charges with their ground state (20 atoms, 5×5×5 k-mesh, further k-points of its own for the field's response): 5.3 min on 16 vCPUs (AMD EPYC).", "pydefect, finite-size charge corrections, 7 runs: 2 s each on 4 vCPUs (AMD EPYC), summing to 14 s.", "Its runs, timed or not, include those on the perfect crystal, and any on an element, but not those behind its hull of competing phases."]}}